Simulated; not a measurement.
{"formula": "KNa2SbBr6", "space_group": "R3", "property": "refractive index and optical absorption", "method": {"name": "r²SCAN with spin–orbit coupling, by independent particles, with the shift that would give HSE06's gap without the coupling, and without excitons, local fields or phonons", "program": "dft", "known_error": "In our tests it missed 15 measured gaps of compounds of Tl, Pb or Bi by 0.4 eV on average, mostly too low, and eight refractive indices were 4% too high."}, "notes": ["Each transition is smeared by 0.1 eV, which limits how well an onset is placed.", "The onsets share the error of HSE06's gap. In our tests on 31 oxides and halides of Zn, Cd, Ga, In, Ge, Sn or Sb, HSE06's gap was nearly always narrower than the measured one, by 0.55 eV on average.", "The remaining notes are on the crystal's structure and ground state.", "The gap of a halide in r²SCAN+rVV10 is typically 25 to 35% too narrow, by our tests.", "With spin–orbit coupling a gap in r²SCAN+rVV10 is usually too narrow, so it needn't be nearer the real one than the gap without."], "values": {"refractive_index_at_long_wavelengths": 1.95, "electronic_permittivity": 3.8, "refractive_index_at_589_nm": 2.05, "refractive_index_at_589_nm_by_polarisation": {"across c": 2.06, "along c": 2.04}, "birefringence_at_long_wavelengths": 0.006, "birefringence_at_589_nm": 0.01, "abbe_number": 12, "onset_of_direct_absorption_at_1_per_μm_eV": 3.69, "onset_above_band_gap_eV": 0.02, "onset_of_direct_absorption_at_10_per_μm_eV": 3.69, "direct_absorption_at_589_nm_per_μm": 0, "efficiency_of_an_ideal_solar_cell_0.5_μm_thick_by_direct_absorption_percent": 0.6}, "structure": {"cell": {"a": 7.455, "c": 20.129}, "sites": [["K", "3a", 0, 0, 0], ["Na", "3a", 0, 0, 0.1941], ["Na", "3a", 0, 0, 0.7127], ["Sb", "3a", 0, 0, 0.5194], ["Br", "9b", 0.01, 0.332, 0.1119], ["Br", "9b", 0.0708, 0.715, 0.273]], "relaxed_in": "r²SCAN+rVV10", "starting_structure": "a calculated one from the Alexandria database"}, "ground_state": {"method": "r²SCAN+rVV10", "program": "dft", "energy_above_hull_meV_per_atom": 35, "magnetic_order": "none"}, "notes_on_the_results": {"notes": ["Every transition is moved up by 0.48 eV, which without the coupling would make the least direct gap 4.02 eV, as in HSE06. The coupling narrows r²SCAN's least direct gap by 0.33 eV, to 3.21 eV, which the shift makes 3.69 eV. It narrows r²SCAN's band gap by 0.32 eV, and the same change turns the 3.99 eV in HSE06 into 3.67 eV.", "Up to 11 eV, the mean ε₂, smoothed by 0.1 eV, has peaks of 4.4 at 3.8 eV, 6.0 at 4.4 eV, 5.6 at 5.5 eV and 4.2 at 9.3 eV.", "Without the coupling, by the same functional and shift, absorption would reach 1 per μm at 4.02 eV, which is 0.03 eV above its band gap of 3.99 eV; the index at 589 nm would be 2.04; the Abbe number would be 12.7; a film's efficiency would be 0.0%."]}, "run_times": {"this_property": ["r²SCAN single point, 2 runs (10 atoms): 9 s (3×3×3 k-mesh) and 27 s (5×5×5 k-mesh) on 4 vCPUs (Intel Xeon).", "r²SCAN single point with band energies, 3 runs (10 atoms, 3×3×3 k-mesh): from 13 s (bands at 52 k-points) to 26 s (bands at 30 k-points) on 4 vCPUs, summing to 64 s.", "HSE06 single point with band energies (10 atoms, 16 k-points, bands at 5 k-points): 24 s on 16 vCPUs (Intel Xeon).", "r²SCAN+SOC single point with band energies (10 atoms, 3×3×3 k-mesh, with a search for the band edges over many further k-points): 10 s on 16 vCPUs (Intel Xeon).", "r²SCAN+SOC single point with independent-particle optics (10 atoms, 4×4×4 k-mesh, 12×12×12 k-mesh for the optics, 198 bands): 7.5 min on 16 vCPUs (Intel Xeon).", "r²SCAN single point with independent-particle optics (10 atoms, 4×4×4 k-mesh, 12×12×12 k-mesh for the optics, 99 bands): 61 s on 16 vCPUs (Intel Xeon).", "r²SCAN single point with independent-particle optics (10 atoms, 4×4×4 k-mesh, 99 bands, k·p interpolation between the k-points): 27 s on 4 vCPUs (AMD EPYC).", "Together these used 2.5 vCPU-hours."]}}